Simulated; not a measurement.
{"formula": "Rh2UO6", "space_group": "P4_2/mnm", "property": "Seebeck coefficient against doping and temperature", "of": {"carriers": "electrons"}, "method": {"name": "Boltzmann equation at a constant relaxation time, on HSE06's bands with spin–orbit coupling, as our own script fitted them to its levels and r²SCAN's", "program": "The DFT code and BoltzTraP2 26.3.1", "known_error": "In our tests on 16 doped crystals with gaps under 1 eV in r²SCAN, it missed 66 measured coefficients by 20 μV/K in the median, and nine in ten by under 70. Our checks add no k-points between the lines that a note describes, so a value can occasionally be off by several times what they show, above all where many bands cross near an edge, as in a supercell."}, "notes": ["Each mass is that of one parabolic band with as many electrons and the same conductivity or Seebeck coefficient.", "While one sign of carrier conducts, the coefficient depends on how the relaxation time changes with energy, and not on its length. The second set of values has scattering in proportion to the density of states, which in doped crystals missed measurements by more, nearly always falling short, and sometimes had the wrong sign.", "Doping only moves the Fermi level in the static crystal's bands, which is crude at 10²¹ per cm³. Phonon drag and polarons are left out, and whether the crystal can be so doped or so heated isn't calculated.", "The remaining notes are on the crystal's structure and ground state.", "Where empty 5f levels set the gap, that in r²SCAN can be far narrower than a hybrid functional's, and we haven't tested it against measurement.", "With spin–orbit coupling a gap in r²SCAN is usually too narrow, so it needn't be nearer the real one than the gap without."], "caution": "Some of these results are doubtful; see the notes after them.", "values": {"net_doping_per_cm3": [1e+18, 1e+19, 1e+20, 1e+21], "seebeck_coefficient_microvolt_per_K": {"300 K": [-774, -575, -376, -175], "600 K": [-814, -616, -417, -217], "900 K": [-849, -652, -454, -255]}, "seebeck_coefficient_with_scattering_by_density_of_states_microvolt_per_K": {"300 K": [-763, -564, -366, -164], "600 K": [-807, -609, -410, -210], "900 K": [-854, -660, -462, -265]}, "seebeck_coefficient_by_axis_microvolt_per_K": {"a": {"300 K": [-775, -576, -378, -176], "600 K": [-815, -616, -418, -217], "900 K": [-850, -652, -454, -255]}, "c": {"300 K": [-739, -540, -342, -144], "600 K": [-798, -599, -401, -202], "900 K": [-812, -641, -443, -245]}}, "conductivity_over_relaxation_time_1e18_per_ohm_m_s": {"300 K": [0.0041, 0.041, 0.4, 3.6], "600 K": [0.0022, 0.022, 0.21, 2.0], "900 K": [0.0015, 0.015, 0.14, 1.4]}, "conductivity_over_relaxation_time_by_axis_1e18_per_ohm_m_s": {"a": {"300 K": [0.0059, 0.059, 0.59, 5.3], "600 K": [0.0032, 0.032, 0.31, 2.9], "900 K": [0.0021, 0.021, 0.21, 2.0]}, "c": {"300 K": [0.00038, 0.0038, 0.037, 0.3], "600 K": [0.00017, 0.0017, 0.016, 0.15], "900 K": [0.00011, 0.001, 0.01, 0.095]}}, "undoped_seebeck_coefficient_microvolt_per_K": {"900 K": 863}, "undoped_seebeck_coefficient_with_scattering_by_density_of_states_microvolt_per_K": {"900 K": 1027}, "undoped_seebeck_coefficient_by_axis_microvolt_per_K": {"a": {"900 K": 720}, "c": {"900 K": 1159}}, "undoped_conductivity_over_relaxation_time_1e18_per_ohm_m_s": {"900 K": 0.00011}, "undoped_conductivity_over_relaxation_time_by_axis_1e18_per_ohm_m_s": {"a": {"900 K": 0.00012}, "c": {"900 K": 0.00011}}, "undoped_carriers_of_each_sign_per_cm3": {"900 K": 1.1e+16}, "fermi_level_above_the_conduction_band_bottom_eV": {"300 K": [-0.19, -0.13, -0.07, -0.01], "600 K": [-0.43, -0.31, -0.19, -0.06], "900 K": [-0.68, -0.5, -0.32, -0.14]}, "conductivity_mass_in_electron_masses": {"300 K": [6.9, 6.9, 7.0, 7.7], "600 K": [13, 13, 13, 14], "900 K": [19, 19, 19, 21]}, "seebeck_mass_in_electron_masses": {"300 K": [8.8, 8.7, 8.7, 7.7], "600 K": [6.0, 6.0, 6.0, 5.5], "900 K": [5.3, 5.3, 5.3, 5.1]}, "highest_power_factor_over_relaxation_time_1e10_W_per_m_K2_s": {"300 K": 11, "600 K": 9.3, "900 K": 8.8}, "doping_at_that_power_factor_per_cm3": {"300 K": 8e+20, "600 K": 1e+21, "900 K": 1e+21}, "seebeck_coefficient_at_that_power_factor_microvolt_per_K": {"300 K": -196, "600 K": -217, "900 K": -255}, "gap_of_these_bands_eV": 1.96}, "structure": {"cell": {"a": 4.765, "c": 9.367}, "sites": [["Rh", "4e", 0, 0, 0.3304], ["U", "2a", 0, 0, 0], ["O", "4f", 0.3131, 0.3131, 0], ["O", "8j", 0.2985, 0.2985, 0.3322]], "relaxed_in": "r²SCAN", "starting_structure": "a calculated one from the Materials Project"}, "ground_state": {"method": "r²SCAN", "program": "dft", "energy_above_hull_meV_per_atom": 0, "magnetic_order": "none"}, "notes_on_the_results": {"notes": ["Those differ slightly, which adds to the error of any difference between the runs, and can by itself fail a check.", "The electrons are so heavy that they may hop rather than move in bands, which the calculation assumes.", "The bands are r²SCAN's, corrected by a fit to HSE06's own levels at 36 k-points. Near the edges the fit misses a point that is left out of it by about 5 meV, on average.", "The bands have a gap of 1.96 eV, against a gap of 0.51 eV in r²SCAN with spin–orbit coupling. HSE06 places f bands only roughly, so these results would be unreliable if the narrow f bands of U lay near a band edge, which this calculation doesn't tell.", "Within 0.3 eV of their bottom, the conduction bands have minima at a point near k = (0.33, 0.33, 0) (4 valleys), at M (one valley, 0.01 eV higher) and at M (one valley, shared by 2 bands, 0.26 eV higher). Here k is in the reciprocal axes of the conventional cell. Valleys with a barrier of under 15 meV between them count as one. Where two bands cross, the interpolation can make the crossing look like a valley.", "The electrons are so heavy that their band is probably the f band of U, so these values are unreliable.", "The sums count the calculated bands' states within 1.2 eV of the band edges, with BoltzTraP2's limit on the Fermi function's argument (fd._FD_XMAX) set to 60. For the second set, our script finds the mean squared velocity at each energy in bins of 0.005 meV, on up to eight randomly shifted k-meshes.", "BoltzTraP2 interpolated the bands from 351 k-points that symmetry leaves distinct, and misses further points near the edges by about 1 meV. The crystal's lattice planes lie up to 9.4 Å apart, so each k-point near a band edge was put on a line of 12 across the zone, at right angles to those planes. As a check, the sums were repeated with lines of half as many, and with a Fourier series that is smoother from one line to the next, each time with other random shifts. That changes the given tables of Seebeck coefficients and conductivities by 1% or less, with a coefficient's size taken as at least 86 μV/K and at most 500.", "The undoped values hang on the gap, and the coefficient above all on the assumption that electrons and holes have the same relaxation time. At 900 K they hold only for a perfect crystal, since a real one's defects can outnumber so few carriers. At 300 and 600 K so few carriers cross the gap that they aren't given.", "The values without an axis are for grains of all orientations side by side. It can conduct under 5% as well along c as it does at best, so the coefficient there is of little use.", "The highest power factor is sought among the dopings of 10¹⁷ to 10²¹ per cm³ that give the coefficient the carriers' own sign, and leave the Fermi level within 0.5 eV of the gap. At 600 and 900 K it is still rising at one of those limits."]}, "run_times": {"this_property": ["r²SCAN+SOC single point with band energies, 6 runs (18 atoms, 100 k-points): from 15 s (bands at 23 k-points) to 52 s (bands at 57 k-points) on 16 vCPUs (AMD EPYC), summing to 2.5 min.", "Gaussian-process model of a hybrid's correction to the bands, 3 runs: 1 to 2 s each on 4 vCPUs (Intel Xeon), summing to 5 s.", "HSE06+SOC single point with band energies, 3 runs (18 atoms, 18 k-points, light settings): from 9.2 min to 11 min (both of those: bands at 9 k-points) on 16 vCPUs, summing to 29 min.", "r²SCAN+SOC single point with band energies, 3 runs (18 atoms, 100 k-points): from 1.8 min to 6.4 min (both of those: bands at 75 k-points) on 16 vCPUs (Intel Xeon), summing to 14 min.", "BoltzTraP2, band interpolation and Boltzmann transport, 3 runs (18 atoms, 17 bands): from 22 s (214 irreducible k-points) to 23 s (351 irreducible k-points) on 4 vCPUs (AMD EPYC), summing to 68 s.", "BoltzTraP2, band interpolation and search for valleys (18 atoms, 17 bands, 133 irreducible k-points): 4 s on 4 vCPUs (AMD EPYC).", "Together these used 12 vCPU-hours."]}}